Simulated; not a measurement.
{"formula": "La3SbO3", "space_group": "C2/m", "property": "refractive index and optical absorption", "method": {"name": "r²SCAN by independent particles, moved to HSE06's gap, without excitons, local fields, phonons or spin–orbit coupling", "program": "dft", "known_error": "In our tests on 54 crystals with direct gaps over 1.2 eV, it missed the refractive index measured below the gap by 3% on average, while Abbe numbers were about a quarter too high, and absorption near the edge was often only half the measured."}, "notes": ["If p, d or f levels of Sb form a band edge, spin–orbit coupling mixes them, which can brighten a weak or forbidden transition, though not one that parity forbids, and can shrink the spread between polarisations. r²SCAN misplaces the f levels of La, so the transitions from or to them are unreliable.", "The onsets share the error of HSE06's gap. In our tests on 150 semiconductors to which it gave 1 to 4 eV, HSE06 missed the measured gap by 0.3 eV on average, and was up to about 1 eV too narrow in ionic ones.", "Coordinates of k are in the reciprocal axes of the conventional cell."], "caution": "Some of these results are doubtful; see the notes after them.", "structure": {"cell": {"a": 13.896, "b": 4.123, "c": 12.378, "beta": 118.66}, "sites": [["La", "4i", 0.1192, 0, 0.4443], ["La", "4i", 0.128, 0, 0.8989], ["La", "4i", 0.3463, 0, 0.7934], ["Sb", "4i", 0.377, 0, 0.3171], ["O", "4i", 0.0639, 0, 0.2022], ["O", "4i", 0.3105, 0, 0.5891], ["O", "4i", 0.3393, 0, 0.9883]], "relaxed_in": "r²SCAN", "starting_structure": "a measured one from the Crystallography Open Database"}, "values": {"refractive_index_at_long_wavelengths": 2.8, "electronic_permittivity": 7.9, "refractive_index_at_589_nm": 2.92, "refractive_index_at_589_nm_by_polarisation": {"along b": 2.28, "at 12° from a": 3.02, "at 40° from c": 3.46}, "birefringence_at_long_wavelengths": 0.407, "birefringence_at_589_nm": 1.182, "abbe_number": null, "onset_of_direct_absorption_at_1_per_μm_eV": 1.49, "onset_above_band_gap_eV": 0.2, "onset_of_direct_absorption_at_10_per_μm_eV": 1.83, "direct_absorption_at_589_nm_per_μm": 12, "efficiency_of_an_ideal_solar_cell_0.5_μm_thick_by_direct_absorption_percent": 27.4}, "ground_state": {"method": "r²SCAN", "program": "dft", "energy_above_hull_meV_per_atom": 0, "magnetic_order": "none"}, "notes_on_the_results": {"notes": ["Every transition is moved up by 0.31 eV, which makes the least direct gap 1.42 eV, as in HSE06. The band gap in HSE06 is 1.30 eV, and without phonons nothing is absorbed between the two.", "The transition across r²SCAN's least direct gap, at the zone-boundary point k = (1, 0, 0), is weak: its Kane energy 2|p|²/m is 0.65 eV, as a mean over polarisations. That is summed over the 2 transitions within about 0.03 eV of the lowest. The first transition at that point whose mean Kane energy is 1 eV or more lies 0.11 eV higher.", "Some polarisation reaches 1 per μm at 1.45 eV, and at 2.13 eV all of them do, a spread of 0.68 eV.", "Up to 8 eV, the mean ε₂, smoothed, has 5 peaks, of which the lowest in energy and the most prominent are 4.3 at 1.9 eV, 6.8 at 3.0 eV, 8.0 at 3.7 eV and 5.8 at 6.8 eV.", "Light of 589 nm lies above the direct gap, so the index there is the real part of a complex one, which we haven't tested and which can change fast with the wavelength. The mean index rises by 0.2583 from 656 to 486 nm, for an Abbe number of 7.4, which doesn't count, since the crystal absorbs at or near those wavelengths.", "The mean indices, the absorption, its onsets and the efficiency are from n and k averaged over the three principal polarisations, whose permittivities are the eigenvalues of the complex tensor. The electronic permittivity is the mean of those eigenvalues in the static limit, and so needn't be the mean index squared. At 589 nm the three polarisations have indices of 2.28, 3.02 and 3.46, and coefficients 4πk/λ of 32, 1.4 and 1.3 per μm. The onsets that are given for single polarisations are for linear ones, which needn't be these. Where the polarisations differ much, a real film or powder can be far from their mean, depending on its grains' size and orientation.", "Sunlight (AM1.5G) offers 35.9 mA/cm² above the band gap of 1.30 eV, of which a film 500 nm thick on a mirror, with no reflection at its front, absorbs 30.0. With only the radiative loss of a perfect absorber with that gap, a film's efficiency would be 27.4%.", "The remaining notes are on the crystal's structure and ground state.", "At its size, the gap in r²SCAN is typically 20 to 40% too narrow, by our tests, and can be under half the real one."]}, "run_times": {"this_property": ["HSE06 single point with band energies (14 atoms, 54 k-points, bands at 4 k-points): 3.2 min on 16 vCPUs (AMD EPYC).", "r²SCAN single point with independent-particle optics, 2 runs (14 atoms, 108 k-points): 25 s (1 k-point for the optics, 93 empty bands) and 16 min (131 empty bands) on 4 vCPUs (AMD EPYC).", "Together these used 1.9 vCPU-hours."]}}